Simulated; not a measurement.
{"formula": "Mg2SeS", "space_group": "P-4m2", "property": "large polarons", "method": {"name": "r²SCAN, by Fröhlich's model and Feynman's solution of it, from the band masses, the Born charges and the vibrations at Γ", "program": "dft", "known_error": "In our tests on six simple semiconductors and halides, the electrons' coupling lay within 20% of the value that follows from measurements in five (listed by Devreese, arXiv:cond-mat/0004497) and was half of it in CuCl (whose measured phonon we took from memory), and holes, edges of d or f bands and compounds of Pb, Bi or Po weren't tested."}, "notes": ["Spin–orbit coupling is left out. Where an edge is made of the levels of Se, other than s levels, it can change that carrier's mass severalfold, and the other values change with the mass.", "Masses are in electron masses, at the polar phonons' energy from each band edge, and α is the Fröhlich coupling. The model leaves out short-range forces, which can trap a carrier whatever its α.", "The remaining notes are on the crystal's structure and ground state.", "The gap in r²SCAN is typically 20 to 30% too narrow, by our tests."], "structure": {"cell": {"a": 4.106, "c": 5.797}, "sites": [["Mg", "2g", 0, 0.5, 0.2627], ["Se", "1a", 0, 0, 0], ["S", "1c", 0.5, 0.5, 0.5]], "relaxed_in": "r²SCAN", "starting_structure": "a calculated one from the Materials Project"}, "values": {"electron_frohlich_coupling": 0.847, "electron_polaron_binding_meV": 41, "electron_polaron_mass_m_e": 0.33, "hole_frohlich_coupling": 2.03, "hole_polaron_binding_meV": 100, "hole_polaron_mass_m_e": null, "mean_longitudinal_polar_phonon_meV": 48}, "ground_state": {"method": "r²SCAN", "program": "dft", "energy_above_hull_meV_per_atom": 26, "magnetic_order": "none"}, "notes_on_the_results": {"notes": ["ε∞ is 4.01 and ε₀ is 6.50, and 1/ε∞ − 1/ε₀, as a mean over directions, is 0.0954. The longitudinal polar modes that screen most lie at about 49 meV.", "Electrons, at Γ: the conductivity mass is 0.28, and α uses ⟨√m⟩² = 0.28. Summed over the polar modes, α is 0.85, and with a mean phonon of 48 meV the length √(ħ/2mω) is 17.0 Å. The polaron is bound by 40.9 meV, and its mass is 0.33.", "Holes, at Γ: the conductivity mass is 1.1, and α uses ⟨√m⟩² = 1.6, over 2 bands. Summed over the polar modes, α is 2.03, and with a mean phonon of 48 meV the length √(ħ/2mω) is 7.1 Å. The polaron is bound by 99.7 meV, and its mass is 2.0. With the band's anisotropy, the coupling adds to the polaron's mass, to first order, as α = 2.97 would in a round band. The bands' mixing, which is left out, would make the polaron heavier. By direction and band, the masses run from about 0.25 to 21 or more, so one mass stands for them only roughly. The conductivity mass and the polaron's mass are unsure, since they depend on how the band is interpolated and averaged between the calculated directions. The band is no ellipsoid, and by a rough estimate its warping could change the polaron's mass by over a fifth. So the polaron's mass counts as no value. Another valley at R, 0.07 eV further from the gap, is left out.", "Each band within 0.12 eV of an edge is calculated out to 0.4 Å⁻¹ from it, and interpolated smoothly between the calculated directions. The conductivity mass is from the carriers' mean squared speed in those bands, by Boltzmann's weights. Their kT is set to two fifths of the phonons' energy, so that a parabolic band's current would be carried at that energy.", "For the coupling and the range of masses, a band is taken as a parabola in each direction, which understates α and the polaron's mass where it flattens further out. Where it doesn't reach the phonons' energy, the parabola is fitted where it comes nearest to that, and is rough. In the coupling, a split-off band counts by its Boltzmann factor at 300 K, or is left out if it's over 0.04 eV away and flat in some direction. A polaron's mass is the conductivity mass times the factor that Feynman's whole solution gives for the ellipsoid that best fits its band."]}, "run_times": {"this_property": ["r²SCAN DFPT Γ-point phonons, permittivity and Born charges with their ground state (4 atoms, 96 k-points, further k-points of its own for the field's response): 31 s on 4 vCPUs (Intel Xeon 6975P-C).", "r²SCAN single point with band energies, 4 runs (4 atoms, 96 k-points): from 5 s (bands at 4 k-points) to 8 s (bands at 49 k-points) on 4 vCPUs, summing to 23 s.", "Together these used 3.6 vCPU-minutes."]}}